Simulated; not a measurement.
{"subject": "A step of wet etching: the Ge–Si bond of Ge(OSiH₃)(SiH₃)₂–SiH₃, attacked in water by HO₂⁻, as an oxidant, with 3 further water molecules", "context": "The cluster is a free molecule that stands for one site of SiGe under its native oxide, with no lattice to hold it. The etchant is met in the SC-1 clean. Clusters and etchants are crossed systematically, so this needn't be a workable etch, and one step's rate isn't a film's etch rate.", "cluster_smiles": "[SiH3][O][Ge:1]([SiH3])([SiH3])[SiH3:2]", "etchant_smiles": "[O-:3][OH:4]", "numbered_atoms": "1 is the centre, 2 leaves it, and 3 or an atom like it attacks, and parts from 4. Protons on N, O, S and halogens are free to move, so the names are of the starting forms.", "total_charge": -1, "method": {"search": "A learned potential (OrbMol-v2), with a correction for the solvent that we fitted to DFT, searched at random for the complexes, intermediates and saddles, with protons passing directly or by way of the other molecules. It kept only paths on which the named etchant breaks the named bond, though a water may bind the centre too, and which leave the cluster's other bonds whole. So an attack by another of the molecules, on another bond or on a capping group may be faster. Most of that search ran on a quicker network that we taught to copy the potential, which then refined the lowest. All structures are closed shells, so no path by way of radicals, or of the solid's own electrons and holes, was searched.", "structures_and_vibrations": "B3LYP-D4 in PySCF, in a C-PCM continuum of water with SMD's radii (but at least 2 Å for metals), then converged the lowest candidates, followed each saddle downhill to both its ends by relaxations in short steps, and gave the vibrations, by differences of its forces. Its basis is def2-SVP on H to F, and def2-TZVP on heavier atoms without the main groups' f functions, with diffuse functions on N, chalcogens and halogens. Every structure, vibration and energy here is from DFT or beyond. ", "energies": "Final energies are single points by PySCF, in the def2-TZVPD basis with density fitting, in SMD's continuum of water at 25 °C, with SMD18's radii for Br and I and at least 2 Å for each metal. Elements past Kr have def2's scalar-relativistic core potentials, and there is no other relativity, no spin–orbit coupling and no counterpoise correction. The second continuum is C-PCM, with 1.2 times the van der Waals radii (1.32 Å for H, and at least 2.4 Å for metals) and no surface tensions. The values in a vacuum are on the same structures. There most ions with two or more negative charges don't bind their last electrons, which only the basis holds in. CCSD(T) is a composite estimate of its basis limit in a vacuum, with ωB97M-V's solvation energy added: Hartree–Fock in quadruple zeta, MP2's correlation extrapolated from triple and quadruple zeta (both by PySCF), and Psi4's DLPNO-CCSD(T) less its local MP2 in triple zeta, with its normal cut-offs, but for a tight one on pairs and looser ones on triples. The bases are jun-cc-pV(n+d)Z for H, B to F and Al to Cl, cc-pwCVnZ for the d block, and aug-cc-pwCVnZ less its highest diffuse shell for the heavier p block, with core potentials from Cu on. The d block's outer cores and the heavier p block's d shells are correlated, and other cores are frozen. On 14 small reactions of ours, the local approximation was 0.014 eV (0.6% of their mean size) from canonical CCSD(T) on average, and at most 0.04 eV (3%), and bound every complex a little too weakly.", "charges_and_bond_orders": "Charges, Wiberg's bond orders (both in intrinsic atomic orbitals) and frontier levels are ωB97M-V's in SMD. Atoms are numbered by their lines in that point's own structure, and angles are in degrees.", "free_energies": "A free energy adds to each method's energy the zero-point and thermal terms of a rigid rotor and harmonic oscillator, with Grimme's free-rotor entropy for soft modes, at 1 mol/L. Each state is the lowest arrangement that was found for it, with no symmetry number or entropy of conformers, so values are for one bond. Changes of conformer and of hydrogen bonds, the moves of protons away from an intermediate's centre or within the reactants' and products' complexes, and a metal's uptake of water are all taken to be fast.", "barriers_and_rates": "The barrier is the largest rise in free energy along the path, from the separate reactants, their complex, or any intermediate that is reached before that rise's top. B3LYP-D4, with estimated thermal terms, judges which minima off the path are so reached. But where such a minimum seemed deep enough to raise the barrier, and its way in lay within about 30 kJ/mol of that top, ωB97M-V at 25 °C settles it for all methods. Every method's barrier is along the path that is lowest by ωB97M-V, which needn't be its own lowest. Rates are Eyring's, with no tunnelling or recrossing. The continuum is that of pure water at 25 °C at every temperature, which is a rough stand-in for a hot or concentrated bath, and its own entropy is counted in the energy. Bringing molecules together costs a gas's entropy here, so a barrier from the separate reactants probably grows too fast with temperature, by roughly 15 kJ/mol in 100 K, and these rates give no reliable activation energy."}, "known_errors": "These calculations missed their check against measurements, in every method. On 31 measured rates of molecules in water, ωB97M-V's barriers are 13 kJ/mol (17%) off on average, which is over a hundredfold in rate. It orders 49 of 53 clearly different pairs of molecules' rates rightly, but its differences are about as far off as the measured ones are large. Against 19 etch rates of Si, Ge and their compounds, each taken as one site's barrier, it's 27 kJ/mol (30%) off, and orders only 16 of 21 clear pairs rightly, so it doesn't predict selectivities. Its 22 activation energies are 30 kJ/mol (51%) too low on average. No molecule tested an oxidation, fluoride's attack on Si, or any bond of Si or Ge but Si–O, and nothing tested HfO₂, ZrO₂, a low-k film or any III–V compound but AlN. For bonds of Ge, ωB97M-V rightly makes SiGe slower than Si in TMAH, but with a barrier 40 kJ/mol (46%) too high. That of Ge in H₂O₂ is 57 (83%) too high, which wrongly makes it slower than Si there, though it really etches far faster. In our oxidations by peroxides, ωB97M-V is on average 14 kJ/mol (about 12% of the barrier) above CCSD(T) at 100 highest saddles whose O–O is over 1.7 Å, by up to 49, but on average level with it at 292 shorter ones. So a barrier with a long O–O is probably too high, and its choice between two mechanisms with unlike O–O lengths is unreliable. The products' complex is the lowest oxidised form that was found, which may lie further steps beyond the last saddle. In our own tests, three new searches in place of the one, with an earlier and less thorough way of following them up, moved 102 barriers by 4 kJ/mol (6%) on average, 13 of them by over 10, and by at most 26. Converging and vibrating the structures again in a triple-zeta basis on every atom moved 21 smaller cases' barriers by 1.2 kJ/mol (1.4%) on average, and by at most 4. The forces leave out the grid's response. Adding it, on a finer grid, moved 34 structures' free energies by 0.3 kJ/mol on average (0.4% of a typical barrier), and by at most 3.", "separate_reactants": {"about": "The zero of every level is the cluster alone at 1 mol/L, and the etchant together with its waters at 1 mol/L, each in the continuum. The etchant's waters are arranged as in a further search, for forms with fewer hydrogen bonds, whose softer vibrations lower the free energy. ", "cluster": {"centre": "Ge3", "centre's_charge": 0.31, "centre's_neighbours": [{"atoms": "Ge3–Si6", "group": "SiH₃, which leaves", "length_ang": 2.404, "bond_order": 0.96, "charge": 0.43}, {"atoms": "Ge3–O2", "group": "O(Si)", "length_ang": 1.848, "bond_order": 0.69, "charge": -0.98, "hydrogen_bonds_accepted": 0, "angle_from_the_leaving_atom": 106}, {"atoms": "Ge3–Si4", "group": "SiH₃", "length_ang": 2.397, "bond_order": 0.97, "charge": 0.45, "angle_from_the_leaving_atom": 114}, {"atoms": "Ge3–Si5", "group": "SiH₃", "length_ang": 2.403, "bond_order": 0.96, "charge": 0.43, "angle_from_the_leaving_atom": 114}], "highest_filled_eV": -9.372, "lowest_empty_eV": 0.672}, "etchant_with_its_waters": {"molecules": "HO₂⁻ + 3 H₂O", "highest_filled_eV": -8.871, "imaginary_modes_counted_as_real_per_cm": ["54i"]}}, "mechanism": "oxidation in several steps", "lowest_path_found": [{"point": "the reactants' complex", "molecules": "GeSi₄H₁₂O + HO₂⁻ + 3 H₂O", "free_energy_at_25_C_kJ_per_mol": {"ωB97M-V": 30.8, "PBE0-D3(BJ)": 30.1, "r²SCAN-D4": 28.7, "LC-ωPBE-D3(BJ)": 31.4, "ωB97M-V in C-PCM": 40.6}, "energy_without_thermal_terms_by_ωB97M-V_kJ_per_mol": -35.1, "centre": "Ge3", "centre's_charge": 0.29, "centre's_neighbours": [{"atoms": "Ge3–Si6", "group": "SiH₃, which leaves", "length_ang": 2.406, "bond_order": 0.96, "charge": 0.42}, {"atoms": "Ge3–O2", "group": "O(Si)", "length_ang": 1.859, "bond_order": 0.67, "charge": -0.95, "hydrogen_bonds_accepted": 1, "angle_from_the_leaving_atom": 107}, {"atoms": "Ge3–Si4", "group": "SiH₃", "length_ang": 2.401, "bond_order": 0.96, "charge": 0.44, "angle_from_the_leaving_atom": 114}, {"atoms": "Ge3–Si5", "group": "SiH₃", "length_ang": 2.4, "bond_order": 0.97, "charge": 0.45, "angle_from_the_leaving_atom": 112}], "imaginary_modes_counted_as_real_per_cm": ["34i"]}, {"point": "held point 1", "what": "No lower saddle was found for this part, in which Ge3–O7 forms. In its place this is the structure relaxed with Ge3–O7 held apart, from which DFT falls to the bonded side when it's let go.", "force_left_on_that_bond_eV_per_ang": 0.08, "free_energy_at_25_C_kJ_per_mol": {"ωB97M-V": 31.7, "PBE0-D3(BJ)": 38.5, "r²SCAN-D4": 32.1, "LC-ωPBE-D3(BJ)": 35.9, "ωB97M-V in C-PCM": 35.6}, "energy_without_thermal_terms_by_ωB97M-V_kJ_per_mol": -32.4, "centre": "Ge3", "centre's_charge": 0.3, "centre's_neighbours": [{"atoms": "Ge3–Si6", "group": "SiH₃, which leaves", "length_ang": 2.4, "bond_order": 0.96, "charge": 0.43}, {"atoms": "Ge3–O2", "group": "O(Si)", "length_ang": 1.864, "bond_order": 0.66, "charge": -0.99, "hydrogen_bonds_accepted": 0, "angle_from_the_leaving_atom": 102}, {"atoms": "Ge3–Si4", "group": "SiH₃", "length_ang": 2.398, "bond_order": 0.97, "charge": 0.44, "angle_from_the_leaving_atom": 118}, {"atoms": "Ge3–Si5", "group": "SiH₃", "length_ang": 2.404, "bond_order": 0.96, "charge": 0.42, "angle_from_the_leaving_atom": 118}, {"atoms": "Ge3–O7", "group": "O(O)", "length_ang": 3.457, "bond_order": 0, "charge": -0.55, "hydrogen_bonds_accepted": 3, "angle_from_the_leaving_atom": 71}]}, {"point": "intermediate 1", "what": "an adduct", "molecules": "GeSi₄H₁₃O₃⁻ + 3 H₂O", "free_energy_at_25_C_kJ_per_mol": {"ωB97M-V": 14.6, "PBE0-D3(BJ)": 22.8, "r²SCAN-D4": 14.3, "LC-ωPBE-D3(BJ)": 24.3, "ωB97M-V in C-PCM": 10.1}, "energy_without_thermal_terms_by_ωB97M-V_kJ_per_mol": -58.7, "centre": "Ge3", "centre's_charge": 0.33, "centre's_neighbours": [{"atoms": "Ge3–Si6", "group": "SiH₃, which leaves", "length_ang": 2.392, "bond_order": 0.96, "charge": 0.43}, {"atoms": "Ge3–O2", "group": "O(Si)", "length_ang": 2.012, "bond_order": 0.45, "charge": -1.05, "hydrogen_bonds_accepted": 0, "angle_from_the_leaving_atom": 89}, {"atoms": "Ge3–Si4", "group": "SiH₃", "length_ang": 2.39, "bond_order": 0.96, "charge": 0.42, "angle_from_the_leaving_atom": 118}, {"atoms": "Ge3–Si5", "group": "SiH₃", "length_ang": 2.396, "bond_order": 0.96, "charge": 0.43, "angle_from_the_leaving_atom": 120}, {"atoms": "Ge3–O7", "group": "O(O)", "length_ang": 2.194, "bond_order": 0.31, "charge": -0.51, "hydrogen_bonds_accepted": 2, "angle_from_the_leaving_atom": 86}]}, {"point": "saddle 1", "what": "Between the two ends of its descents, Si6–O7 forms and Ge3–O7 breaks.", "unstable_mode_per_cm": "58i", "that_mode_mostly_changes": ["Si6–O7"], "free_energy_at_25_C_kJ_per_mol": {"ωB97M-V": 30.8, "PBE0-D3(BJ)": 37.8, "r²SCAN-D4": 31.0, "LC-ωPBE-D3(BJ)": 40.7, "ωB97M-V in C-PCM": 23.4}, "energy_without_thermal_terms_by_ωB97M-V_kJ_per_mol": -47.2, "centre": "Ge3", "centre's_charge": 0.29, "centre's_neighbours": [{"atoms": "Ge3–Si6", "group": "SiH₃(O), which leaves", "length_ang": 2.378, "bond_order": 0.93, "charge": 0.52}, {"atoms": "Ge3–O2", "group": "O(Si)", "length_ang": 1.874, "bond_order": 0.64, "charge": -0.99, "hydrogen_bonds_accepted": 0, "angle_from_the_leaving_atom": 110}, {"atoms": "Ge3–Si4", "group": "SiH₃", "length_ang": 2.41, "bond_order": 0.96, "charge": 0.41, "angle_from_the_leaving_atom": 112}, {"atoms": "Ge3–Si5", "group": "SiH₃", "length_ang": 2.392, "bond_order": 0.97, "charge": 0.45, "angle_from_the_leaving_atom": 118}, {"atoms": "Ge3–O7", "group": "O(O)(Si)", "length_ang": 2.852, "bond_order": 0.07, "charge": -0.53, "hydrogen_bonds_accepted": 2, "angle_from_the_leaving_atom": 49}], "other_changing_bonds": [{"atoms": "Si6–O7", "length_ang": 2.197, "bond_order": 0.21}]}, {"point": "intermediate 2", "what": "an intermediate with the bond whole", "molecules": "GeSi₄H₁₃O₃⁻ + 3 H₂O", "free_energy_at_25_C_kJ_per_mol": {"ωB97M-V": 10.1, "PBE0-D3(BJ)": 18.4, "r²SCAN-D4": 11.8, "LC-ωPBE-D3(BJ)": 36.5, "ωB97M-V in C-PCM": 0.6}, "energy_without_thermal_terms_by_ωB97M-V_kJ_per_mol": -71.5, "centre": "Ge3", "centre's_charge": 0.07, "centre's_neighbours": [{"atoms": "Ge3–Si6", "group": "SiH₃(O), which leaves", "length_ang": 2.835, "bond_order": 0.42, "charge": 0.83}, {"atoms": "Ge3–O2", "group": "O(Si)", "length_ang": 1.957, "bond_order": 0.59, "charge": -0.97, "hydrogen_bonds_accepted": 1, "angle_from_the_leaving_atom": 92}, {"atoms": "Ge3–Si4", "group": "SiH₃", "length_ang": 2.446, "bond_order": 0.97, "charge": 0.33, "angle_from_the_leaving_atom": 133}, {"atoms": "Ge3–Si5", "group": "SiH₃", "length_ang": 2.442, "bond_order": 0.98, "charge": 0.34, "angle_from_the_leaving_atom": 124}]}, {"point": "saddle 2", "what": "Between the two ends of its descents, Ge3–O7 forms, Ge3–Si6 breaks, O7–O8 breaks and H27 moves from O10 to O8.", "unstable_mode_per_cm": "82i", "that_mode_mostly_changes": ["Ge3–O7", "O7–O8", "O8–H27"], "free_energy_at_25_C_kJ_per_mol": {"ωB97M-V": 33.8, "PBE0-D3(BJ)": 33.3, "r²SCAN-D4": 10.8, "LC-ωPBE-D3(BJ)": 68.3, "ωB97M-V in C-PCM": 24.4}, "energy_without_thermal_terms_by_ωB97M-V_kJ_per_mol": -46.8, "centre": "Ge3", "centre's_charge": 0.13, "centre's_neighbours": [{"atoms": "Ge3–Si6", "group": "SiH₃(O), which leaves", "length_ang": 2.84, "bond_order": 0.35, "charge": 0.85}, {"atoms": "Ge3–O2", "group": "O(Si)", "length_ang": 1.932, "bond_order": 0.61, "charge": -0.96, "hydrogen_bonds_accepted": 1, "angle_from_the_leaving_atom": 105}, {"atoms": "Ge3–Si4", "group": "SiH₃", "length_ang": 2.45, "bond_order": 0.95, "charge": 0.32, "angle_from_the_leaving_atom": 116}, {"atoms": "Ge3–Si5", "group": "SiH₃", "length_ang": 2.432, "bond_order": 0.98, "charge": 0.36, "angle_from_the_leaving_atom": 131}, {"atoms": "Ge3–O7", "group": "O(O)(Si)", "length_ang": 2.69, "bond_order": 0.12, "charge": -0.57, "hydrogen_bonds_accepted": 0, "angle_from_the_leaving_atom": 36}], "other_changing_bonds": [{"atoms": "O7–O8", "length_ang": 1.549, "bond_order": 0.9}, {"atoms": "O8–H27", "length_ang": 1.829, "bond_order": 0.08}]}, {"point": "the products' complex", "molecules": "GeSi₃H₁₀O₂ + SiH₃O⁻ + 3 H₂O", "free_energy_at_25_C_kJ_per_mol": {"ωB97M-V": -424.5, "PBE0-D3(BJ)": -406.6, "r²SCAN-D4": -421.4, "LC-ωPBE-D3(BJ)": -414.3, "ωB97M-V in C-PCM": -424.9}, "energy_without_thermal_terms_by_ωB97M-V_kJ_per_mol": -506.2, "centre": "Ge3", "centre's_charge": 0.82, "centre's_neighbours": [{"atoms": "Ge3–Si6", "group": "SiH₃(O), which leaves", "length_ang": 4.599, "bond_order": 0, "charge": 1.0}, {"atoms": "Ge3–O2", "group": "O(Si)", "length_ang": 1.844, "bond_order": 0.67, "charge": -0.97, "hydrogen_bonds_accepted": 1}, {"atoms": "Ge3–Si4", "group": "SiH₃", "length_ang": 2.403, "bond_order": 0.94, "charge": 0.42}, {"atoms": "Ge3–Si5", "group": "SiH₃", "length_ang": 2.405, "bond_order": 0.94, "charge": 0.42}, {"atoms": "Ge3–O8", "group": "OH", "length_ang": 1.805, "bond_order": 0.79, "charge": -0.86, "hydrogen_bonds_accepted": 1}]}], "barrier": {"at_25_C_kJ_per_mol": {"ωB97M-V": 33.8, "PBE0-D3(BJ)": 38.5, "r²SCAN-D4": 32.1, "LC-ωPBE-D3(BJ)": 68.3, "ωB97M-V in C-PCM": 40.6}, "range_over_the_methods_kJ_per_mol": 36.2, "that_range_as_percent_of_ωB97M-V's_barrier": 107, "by_ωB97M-V_it_runs": "from the separate reactants to saddle 2", "its_parts_by_ωB97M-V_kJ_per_mol": {"energy_in_a_vacuum": -159.3, "the_continuum": 112.5, "zero_point_energy": 15.0, "thermal_enthalpy": -6.1, "minus_T_times_entropy": 71.7}, "the_same_rise_by_the_structures'_B3LYP-D4_kJ_per_mol": 39.3}, "rates": [{"celsius": 25, "barrier_by_ωB97M-V_kJ_per_mol": 33.8, "log10_of_the_rate_per_second_with_1_mol_per_L_of_etchant": {"ωB97M-V": 6.9, "PBE0-D3(BJ)": 6.0, "r²SCAN-D4": 7.2, "LC-ωPBE-D3(BJ)": 0.8, "ωB97M-V in C-PCM": 5.7}, "log10_of_the_dilute_rate_constant_from_the_separate_reactants_by_ωB97M-V_L_per_mol_s": 6.9}, {"celsius": 80, "barrier_by_ωB97M-V_kJ_per_mol": 46.1, "log10_of_the_rate_per_second_with_1_mol_per_L_of_etchant": {"ωB97M-V": 6.1, "PBE0-D3(BJ)": 5.6, "r²SCAN-D4": 6.6, "LC-ωPBE-D3(BJ)": 0.9, "ωB97M-V in C-PCM": 5.3}}], "another_path": {"mechanism": "oxidation in several steps", "points": ["the reactants' complex", {"point": "saddle 3", "what": "Between the two ends of its descents, Si6–O7 forms.", "unstable_mode_per_cm": "24i", "that_mode_mostly_changes": ["Si6–O7"], "free_energy_at_25_C_kJ_per_mol": {"ωB97M-V": 41.6, "PBE0-D3(BJ)": 45.5, "r²SCAN-D4": 38.7, "LC-ωPBE-D3(BJ)": 48.5, "ωB97M-V in C-PCM": 36.4}, "energy_without_thermal_terms_by_ωB97M-V_kJ_per_mol": -33.6, "centre": "Ge3", "centre's_charge": 0.31, "centre's_neighbours": [{"atoms": "Ge3–Si6", "group": "SiH₃, which leaves", "length_ang": 2.39, "bond_order": 0.96, "charge": 0.48}, {"atoms": "Ge3–O2", "group": "O(Si)", "length_ang": 1.866, "bond_order": 0.66, "charge": -0.95, "hydrogen_bonds_accepted": 1, "angle_from_the_leaving_atom": 105}, {"atoms": "Ge3–Si4", "group": "SiH₃", "length_ang": 2.403, "bond_order": 0.96, "charge": 0.43, "angle_from_the_leaving_atom": 115}, {"atoms": "Ge3–Si5", "group": "SiH₃", "length_ang": 2.41, "bond_order": 0.95, "charge": 0.4, "angle_from_the_leaving_atom": 114}], "other_changing_bonds": [{"atoms": "Si6–O7", "length_ang": 2.678, "bond_order": 0.08}]}, "intermediate 2", "saddle 2", "the products' complex"], "barrier_at_25_C_kJ_per_mol": {"ωB97M-V": 41.6, "PBE0-D3(BJ)": 45.5, "r²SCAN-D4": 38.7, "LC-ωPBE-D3(BJ)": 68.3, "ωB97M-V in C-PCM": 40.6}}, "net_reaction": {"about": "That bond's reaction with the neutral reagent, between separate molecules in the continuum with no explicit water, each at 1 mol/L but for water, which is pure. The path's own products may differ from these, as by taking up water. Against eight measured equilibria, ωB97M-V's net reactions are 28 kJ/mol (109%) too favourable for the four in which HF replaces a borate's OH, and 6 (47%) off on average for the rest.", "smiles": "OO + [SiH3][O][Ge]([SiH3])([SiH3])[SiH3] >> O + [SiH3][O][Ge]([SiH3])([SiH3])[O][SiH3]", "free_energy_at_25_C_kJ_per_mol": {"ωB97M-V": -439.0, "PBE0-D3(BJ)": -415.9, "r²SCAN-D4": -428.9, "LC-ωPBE-D3(BJ)": -431.2, "CCSD(T)": -445.0, "ωB97M-V in C-PCM": -438.9}, "energy_without_thermal_terms_by_ωB97M-V_kJ_per_mol": -455.2}, "other_saddles_or_held_points": {"about": "These are the structures' own B3LYP-D4 energies, with no thermal terms, above the reactants' complex. None is on the paths above.", "list": [{"between": ["the products' complex", "an intermediate with the bond broken and nothing in its place"], "is_a_saddle": true, "energy_kJ_per_mol": 6.9, "changing_bonds_ang": ["Ge–O 2.75", "O–O 1.56"]}, {"between": ["the reactants' complex", "an intermediate with the bond broken and nothing in its place"], "is_a_saddle": true, "energy_kJ_per_mol": 53.9, "changing_bonds_ang": ["Ge–Si 2.41", "Si–O 3.17"]}]}, "starts_in_the_search": 8628, "doubts": ["Some of these results are doubtful; see the notes after them."], "series": ["Ge–SiH₃, with SiH₃ or OSiH₃ on the centre, in which what changes is the number of OSiH₃ groups on the centre", "Ge(OSiH₃)(SiH₃)₂–SiH₃ with each etchant"], "structures_ang": {"the separate cluster": ["Si 0.336 2.557 1.020", "O -0.371 1.078 1.018", "Ge -0.177 -0.430 -0.033", "Si -1.514 -2.044 1.130", "Si -1.039 0.169 -2.195", "Si 2.171 -0.946 -0.047", "H 1.813 2.440 1.153", "H 0.043 3.295 -0.238", "H -0.200 3.324 2.171", "H -2.918 -1.567 1.206", "H -0.985 -2.236 2.505", "H -1.470 -3.336 0.399", "H -0.219 1.256 -2.787", "H -0.996 -1.019 -3.085", "H -2.444 0.635 -2.061", "H 2.930 0.129 -0.736", "H 2.665 -1.077 1.348", "H 2.375 -2.229 -0.767"], "the reactants' complex": ["Si -0.175 1.033 2.280", "O 0.408 0.311 0.918", "Ge 1.455 0.953 -0.477", "Si 3.693 0.857 0.386", "Si 1.045 -0.549 -2.304", "Si 0.697 3.190 -0.937", "O -1.826 -2.179 0.238", "O -0.381 -2.277 0.445", "O -2.834 -2.468 2.633", "O -2.183 -3.227 -2.134", "O -2.659 0.271 -0.327", "H -1.102 0.085 2.940", "H 0.934 1.369 3.209", "H -0.893 2.288 1.938", "H 4.648 1.306 -0.659", "H 3.809 1.741 1.574", "H 4.011 -0.539 0.781", "H 1.644 -1.880 -2.045", "H 1.689 0.050 -3.503", "H -0.412 -0.681 -2.545", "H 0.961 4.079 0.222", "H -0.759 3.179 -1.229", "H 1.439 3.689 -2.122", "H -0.118 -1.347 0.639", "H -2.442 -2.352 1.706", "H -2.566 -1.670 3.112", "H -2.041 -2.817 -1.220", "H -1.859 -2.557 -2.754", "H -2.281 -0.637 -0.116", "H -1.902 0.782 -0.647"], "held point 1": ["Si -1.336 -3.002 -2.835", "O -0.193 -1.882 -2.495", "Ge -0.020 -0.594 -1.160", "Si 1.921 0.572 -1.951", "Si -1.995 0.752 -1.417", "Si 0.185 -1.937 0.820", "O 0.471 1.499 1.548", "O 0.437 2.916 1.190", "O 2.979 0.698 1.404", "O 0.766 1.632 4.184", "O -1.992 0.675 1.985", "H -2.682 -2.376 -2.947", "H -0.993 -3.651 -4.124", "H -1.406 -4.044 -1.774", "H 2.030 1.910 -1.321", "H 1.746 0.750 -3.418", "H 3.163 -0.204 -1.713", "H -1.830 2.060 -0.738", "H -3.207 0.064 -0.911", "H -2.165 0.993 -2.876", "H 0.625 -1.173 2.007", "H 1.180 -3.004 0.528", "H -1.122 -2.584 1.103", "H 0.381 2.890 0.220", "H 3.470 1.387 0.934", "H 2.027 1.028 1.429", "H 0.641 1.588 3.188", "H -0.108 1.864 4.530", "H -1.913 0.171 2.808", "H -1.058 1.004 1.802"], "intermediate 1": ["Si 3.914 -1.545 0.134", "O 2.841 -0.396 -0.259", "Ge 0.854 -0.273 0.032", "Si 0.434 -1.934 -1.634", "Si 0.901 -0.844 2.359", "Si 0.935 2.021 -0.640", "O -1.311 0.007 0.247", "O -1.932 -1.150 0.868", "O -2.579 0.574 -2.021", "O -2.339 1.992 1.687", "O -3.765 2.735 -0.636", "H 5.043 -0.993 0.939", "H 3.291 -2.636 0.943", "H 4.513 -2.188 -1.073", "H 1.364 -3.083 -1.467", "H 0.668 -1.355 -2.985", "H -0.959 -2.459 -1.597", "H 2.255 -0.555 2.909", "H 0.623 -2.284 2.601", "H -0.088 -0.040 3.122", "H 1.750 2.795 0.335", "H 1.597 2.119 -1.969", "H -0.401 2.662 -0.738", "H -2.067 -1.758 0.119", "H -3.187 -0.153 -2.217", "H -2.109 0.303 -1.179", "H -1.894 1.250 1.185", "H -1.623 2.598 1.925", "H -3.304 2.578 0.218", "H -3.427 2.010 -1.207"], "saddle 1": ["Si -1.610 -3.322 -2.541", "O -0.743 -3.083 -1.175", "Ge -0.234 -1.511 -0.292", "Si -2.281 -0.829 0.782", "Si 1.353 -2.377 1.275", "Si 0.525 0.107 -1.862", "O 1.067 1.002 0.070", "O 2.427 0.652 0.442", "O 1.115 3.625 -0.124", "O -0.188 4.171 2.215", "O 0.027 1.347 2.577", "H -0.725 -3.526 -3.720", "H -2.504 -2.168 -2.830", "H -2.448 -4.540 -2.380", "H -2.520 0.628 0.624", "H -3.402 -1.559 0.129", "H -2.301 -1.158 2.232", "H 1.505 -1.477 2.444", "H 2.682 -2.607 0.651", "H 0.846 -3.690 1.762", "H -0.294 1.346 -1.941", "H 1.993 0.249 -2.093", "H 0.135 -0.556 -3.178", "H 2.871 0.573 -0.424", "H 0.619 3.863 -0.921", "H 1.094 2.617 -0.093", "H 0.416 4.684 2.772", "H 0.290 4.060 1.353", "H 0.376 1.158 1.671", "H -0.090 2.320 2.575"], "intermediate 2": ["Si 0.284 -2.128 -2.141", "O 0.148 -0.897 -1.073", "Ge -0.136 1.003 -1.447", "Si -1.416 0.893 -3.529", "Si 2.051 1.506 -2.411", "Si -0.861 1.548 1.239", "O -1.326 1.415 2.937", "O -0.238 1.837 3.806", "O 1.209 -0.474 3.740", "O -1.983 -1.335 3.243", "O 0.223 -1.838 1.511", "H -0.959 -2.297 -2.944", "H 1.408 -1.917 -3.094", "H 0.531 -3.386 -1.388", "H -1.607 2.298 -4.004", "H -2.786 0.330 -3.336", "H -0.826 0.145 -4.680", "H 2.467 0.750 -3.630", "H 2.114 2.953 -2.782", "H 3.141 1.289 -1.411", "H -0.862 3.004 0.980", "H 0.477 0.936 1.327", "H -2.057 0.792 0.805", "H 0.323 1.012 3.844", "H 0.935 -0.942 2.916", "H 2.149 -0.276 3.615", "H -1.286 -1.634 2.623", "H -1.840 -0.366 3.276", "H 0.205 -1.465 0.591", "H 0.518 -2.756 1.414"], "saddle 2": ["Si -0.042 2.773 -1.384", "O -0.106 1.298 -0.679", "Ge 0.821 0.617 0.872", "Si 1.572 2.671 1.976", "Si 2.876 -0.063 -0.237", "Si -1.116 -0.905 2.285", "O -0.548 -1.699 0.864", "O -1.305 -3.008 0.528", "O -1.187 -0.638 -2.284", "O 0.203 -3.050 -1.829", "O -3.241 -1.699 -0.852", "H -0.383 3.850 -0.415", "H 1.311 3.071 -1.928", "H -1.021 2.808 -2.502", "H 2.521 2.277 3.060", "H 0.456 3.406 2.640", "H 2.285 3.673 1.128", "H 3.485 0.965 -1.133", "H 2.645 -1.268 -1.090", "H 3.923 -0.447 0.755", "H -1.931 0.333 2.129", "H -2.131 -1.924 2.714", "H -0.226 -0.799 3.473", "H -2.098 -2.621 0.065", "H -0.623 -1.439 -2.197", "H -0.771 0.036 -1.692", "H -0.267 -3.160 -0.969", "H 1.113 -2.823 -1.585", "H -3.655 -1.010 -0.311", "H -2.560 -1.224 -1.401"], "the products' complex": ["Si 1.588 -2.835 0.571", "O 0.560 -1.798 -0.189", "Ge 0.783 -0.262 -1.185", "Si -1.039 -0.333 -2.750", "Si 3.085 -0.126 -1.867", "Si -2.956 2.154 -0.030", "O -1.868 1.301 0.795", "O 0.575 1.075 0.009", "O -0.900 1.741 3.259", "O 1.721 0.836 2.461", "O -1.987 -1.355 1.095", "H 2.857 -2.959 -0.194", "H 0.933 -4.162 0.667", "H 1.909 -2.350 1.939", "H -0.843 -1.511 -3.633", "H -2.322 -0.458 -2.020", "H -1.031 0.907 -3.563", "H 3.267 1.138 -2.622", "H 3.944 -0.123 -0.657", "H 3.426 -1.282 -2.731", "H -4.213 1.387 -0.297", "H -3.376 3.402 0.682", "H -2.446 2.590 -1.368", "H -0.400 1.191 0.293", "H -1.315 1.613 2.362", "H 0.022 1.441 3.123", "H 1.365 0.872 1.535", "H 1.804 -0.109 2.658", "H -1.991 -0.363 0.987", "H -1.149 -1.622 0.671"], "saddle 3": ["Si -2.557 -2.029 -1.104", "O -1.181 -1.138 -0.975", "Ge 0.519 -1.593 -0.353", "Si 0.319 -1.502 2.040", "Si 0.898 -3.829 -1.170", "Si 1.979 0.048 -1.294", "O 0.160 1.445 0.087", "O -1.120 1.571 -0.618", "O -0.221 4.826 1.584", "O 1.209 3.728 -0.567", "O -0.517 2.189 2.473", "H -2.921 -2.637 0.204", "H -2.381 -3.126 -2.091", "H -3.644 -1.126 -1.552", "H 1.371 -0.629 2.615", "H 0.458 -2.859 2.635", "H -1.023 -0.970 2.388", "H 2.233 -4.278 -0.692", "H -0.132 -4.771 -0.660", "H 0.883 -3.865 -2.656", "H 2.713 0.827 -0.271", "H 1.310 0.873 -2.326", "H 3.034 -0.727 -2.028", "H -1.307 0.627 -0.824", "H 0.284 4.574 0.778", "H -0.414 3.952 1.995", "H 0.888 3.931 -1.458", "H 0.823 2.811 -0.345", "H -1.404 1.838 2.640", "H -0.259 1.839 1.548"]}, "notes_on_the_results": {"doubts": ["For saddle 3: the surface is so flat that the vibrations don't confirm it as a saddle."]}, "run_times": ["search by a learned potential (OrbMol-v2) plus a model of solvation (30 atoms): 737 s on 32 vCPUs (AMD EPYC).", "convergence of saddles, with the descents to their ends, by B3LYP-D4 in C-PCM water, in PySCF, 9 runs (30 atoms): 155 to 1,725 s each on 16 vCPUs (AMD EPYC, Intel Xeon).", "relaxation of the lowest candidates by B3LYP-D4 in C-PCM water, in PySCF, 5 runs (30 atoms): 418 to 883 s each on 16 vCPUs (AMD EPYC, Intel Xeon).", "vibrations by B3LYP-D4 in C-PCM water, in PySCF, 8 runs (30 atoms): 623 to 1,096 s each on 32 vCPUs (AMD EPYC).", "search by a learned potential (OrbMol-v2) plus a model of solvation, 3 runs (12 to 19 atoms): 31 to 329 s each on 16 vCPUs (AMD EPYC).", "relaxation of the lowest candidates by B3LYP-D4 in C-PCM water, in PySCF, 2 runs (18 to 19 atoms): 111 to 335 s each on 8 vCPUs (AMD EPYC).", "vibrations by B3LYP-D4 in C-PCM water, in PySCF, 2 runs (18 to 19 atoms): 286 to 333 s each on 16 vCPUs (AMD EPYC).", "relaxation of the lowest candidates by B3LYP-D4 in C-PCM water, in PySCF, 3 runs (3 to 12 atoms): 17 to 139 s each on 4 vCPUs (AMD EPYC).", "vibrations by B3LYP-D4 in C-PCM water, in PySCF, 3 runs (3 to 12 atoms): 7 to 170 s each on 4 vCPUs (AMD EPYC).", "search by a learned potential (OrbMol-v2) plus a model of solvation, 2 runs (3 to 4 atoms): 10 to 60 s each on 4 vCPUs (AMD EPYC).", "def2-TZVPD single points in PySCF, in four functionals in SMD water, and in ωB97M-V also in C-PCM and a vacuum, 8 runs (30 atoms): 607 to 740 s each on 8 vCPUs (AMD EPYC).", "def2-TZVPD single points in PySCF, in four functionals in SMD water, and in ωB97M-V also in C-PCM and a vacuum, 5 runs (3 to 19 atoms): 18 to 340 s each on 4 vCPUs (AMD EPYC, Intel Xeon)."]}